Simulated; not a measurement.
{"formula": "Ag2(NO3)Cl", "space_group": "Pnma", "property": "dielectric response", "method": {"name": "r²SCAN perturbation theory, at 0 K", "program": "dft"}, "notes": ["The indices and the reflectance, at normal incidence, hold well below the gap and above the vibrations, and the polarisability is by Clausius and Mossotti's relation. A single permittivity is a mean over directions, and the single index and the reflectance follow from the mean electronic permittivity. The principal indices are listed lowest first, and the birefringence is their spread.", "Tensors have x along a and y in the plane of a and b, and a Born tensor is that of the atom at its site's listed position, with a row for each direction of the field. An element's sites are numbered in the structure's order.", "The listed frequencies are harmonic, at Γ and transverse, with each degenerate set given once, and a negative one is imaginary. Stability away from Γ wasn't calculated.", "The remaining notes are on the crystal's structure and ground state.", "r²SCAN puts Cu's and Ag's filled d levels too high, so such a compound's gap is typically 0.8 to 1.5 eV too narrow, and can close."], "values": {"static_permittivity": null, "electronic_permittivity": 3.75, "ionic_permittivity": null, "refractive_index": 1.94, "principal_refractive_indices": [1.874, 1.901, 2.031], "birefringence": 0.157, "reflectance_below_the_gap": 0.102, "electronic_polarisability_Å3_per_formula_unit": 11.9, "static_permittivity_tensor": null, "electronic_permittivity_tensor": [[3.61, 0, 0], [0, 4.13, 0], [0, 0, 3.51]], "born_charges_e": [{"site": "Ag1", "mean": 1.3, "tensor": [[1.2, 0, 0.07], [0, 1.39, 0], [0.13, 0, 1.31]]}, {"site": "Ag2", "mean": 1.35, "tensor": [[1.4, 0, -0.02], [0, 1.45, 0], [-0.22, 0, 1.2]]}, {"site": "N", "mean": 2.07, "tensor": [[1.64, 0, 1.53], [0, 3.5, 0], [1.52, 0, 1.08]]}, {"site": "Cl", "mean": -1.07, "tensor": [[-0.95, 0, -0.04], [0, -1.17, 0], [-0.18, 0, -1.1]]}, {"site": "O1", "mean": -1.17, "tensor": [[-1.34, 0, -0.94], [0, -1.08, 0], [-0.79, 0, -1.08]]}, {"site": "O2", "mean": -1.24, "tensor": [[-0.97, -0.31, -0.29], [-0.6, -2.05, -0.39], [-0.4, -0.32, -0.7]]}], "infrared_active_frequencies_cm-1": [-66, 41, 45, 47, 47, 54, 65, 79, 85, 97, 113, 114, 122, 134, 139, 148, 185, 186, 194, 207, 210, 712, 718, 719, 794, 794, 1064, 1065, 1308, 1373, 1387], "permittivity_that_each_adds": null, "other_optical_frequencies_cm-1": [-65, -56, -54, 33, 34, 35, 36, 43, 45, 51, 54, 58, 60, 60, 67, 73, 86, 87, 99, 111, 117, 120, 122, 125, 127, 143, 158, 163, 169, 176, 179, 183, 188, 193, 211, 225, 714, 715, 716, 717, 717, 793, 794, 1065, 1066, 1315, 1326, 1333, 1377, 1411], "highest_polar_longitudinal_frequency_cm-1": 1407}, "structure": {"cell": {"a": 6.508, "b": 5.068, "c": 12.649}, "sites": [["Ag", "4c", 0.1423, 0.25, 0.2495], ["Ag", "4c", 0.2429, 0.25, 0.969], ["N", "4c", 0.1476, 0.25, 0.6478], ["Cl", "4c", 0.3932, 0.25, 0.4113], ["O", "4c", 0.2968, 0.25, 0.7101], ["O", "8d", 0.0709, 0.036, 0.6165]], "relaxed_in": "r²SCAN", "starting_structure": "a measured one from the Crystallography Open Database"}, "ground_state": {"method": "r²SCAN", "program": "dft", "energy_above_hull_meV_per_atom": 1, "magnetic_order": "none"}, "notes_on_the_results": {"notes": ["The static permittivity is too unsure to count as a result. A vibration at Γ is imaginary, at 66i cm⁻¹, so in r²SCAN the crystal would distort, unless zero-point motion or heat holds it. The ions' response holds only at a minimum. Moving the atoms along the vibration at 66i cm⁻¹ would lower the space group to Pna2_1. From the electrons and the real vibrations alone, the static permittivity would be 8.75 along a, 9.03 along b and 9.90 along c, with a mean of 9.23.", "The lowest optical vibration's kinetic energy is 87% O and 11% Cl, and the highest one's 70% N and 30% O.", "By site, the lowest vibration's kinetic energy is 72% O2, 15% O1 and 11% Cl.", "The structure's symmetry forbids piezoelectricity."], "on_the_method": {"known_error": "In our tests against measurements, in r²SCAN, electronic permittivities under 5, in transition metals' compounds, were typically 10% off (4 crystals)."}}, "run_times": {"this_property": ["r²SCAN DFPT Γ-point phonons, permittivity and Born charges with their ground state (28 atoms, 40 k-points, further k-points of its own for the field's response): 3.4 min on 16 vCPUs (Intel Xeon)."]}}